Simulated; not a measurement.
{"formula": "BaNb2O6", "space_group": "P-31m", "property": "band gap", "method": {"name": "HSE06, without phonons or spin–orbit coupling, but for the values that name the coupling", "program": "dft"}, "notes": ["HSE06's band edges were sought on its k-mesh, at points where the ground state's bands lie at or near their edges, and where its own levels pointed to a narrower gap. So a place that symmetry doesn't fix is usually taken from those bands, and is only rough.", "Coordinates of k are in the reciprocal axes of the conventional cell."], "structure": {"cell": {"a": 5.352, "c": 5.664}, "sites": [["Ba", "1a", 0, 0, 0], ["Nb", "2d", "1/3", "2/3", 0.5], ["O", "6k", 0.3973, 0, 0.3016]], "relaxed_in": "r²SCAN", "starting_structure": "a calculated one from the Open Quantum Materials Database"}, "values": {"band_gap_eV": 4.94, "gap_type": "indirect", "valence_top_at": "Γ", "conduction_bottom_at": "near k = (0.66, −0.33, 0.3)", "least_direct_gap_eV": 5.18, "least_direct_gap_at": "near k = (0.65, −0.32, 0.13)", "band_gap_with_spin_orbit_eV": 4.94}, "measured": ["Measured on BaNb2O6 (C2221): band gap 3.77 eV (powder, diffuse reflectance).", "Measured on BaNb2O6 (C2221): band gap 3.84 eV (powder, diffuse reflectance)."], "ground_state": {"method": "r²SCAN", "program": "dft", "energy_above_hull_meV_per_atom": 16, "band_gap_eV": 3.86, "magnetic_order": "none"}, "notes_on_the_results": {"notes": ["Spin–orbit coupling doesn't change the gap in r²SCAN on this structure, and so is taken not to change HSE06's.", "The remaining notes are on the crystal's structure and ground state.", "The crystal lies 16 meV per atom above another structure of this formula, a measured one (COD 1534920) in space group P2_1/c."], "on_the_method": {"known_error": "In our tests on 35 oxides of early transition metals to which it gave over 4 eV, HSE06's gap was always wider than the measured one, mostly an edge of absorption, by 1.0 eV on average."}}, "run_times": {"this_property": ["HSE06 single point with band energies (9 atoms, 4×4×4 k-mesh, bands at 3 k-points): 20 s on 16 vCPUs (AMD EPYC).", "r²SCAN+SOC single point with band energies (9 atoms, 81 k-points, with a search for the band edges over many further k-points): 10 s on 16 vCPUs (AMD EPYC).", "Together these used 8.0 vCPU-minutes.", "Of these, the runs added for a study of the band edges with spin–orbit coupling (methods run: r²SCAN+SOC) used 2.7 vCPU-minutes.", "A calculation may also rest on runs that weren't added for it."]}}